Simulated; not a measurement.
{"formula": "Hf2ZrNi2Rh2As4", "space_group": "Pm", "property": "Bader charges", "method": {"name": "r²SCAN, with Bader's analysis of the density", "program": "our DFT code", "known_error": "In our tests on over 100 crystals, our DFT code's and VASP's mean charges of an element differed by 0.01 e in the median, and by about 0.3 e at most, in perchlorates, where our DFT code's match a calculation with all the electrons."}, "notes": ["Sites are numbered by element in the order of the structure's list, and are given only where an element's atoms differ by 0.05 e or more.", "A Bader charge is not an oxidation state: in a salt it's usually smaller, and in an alloy it also counts how the atoms share the space.", "Our own script averages the atoms' charges, and gives any maximum of the density on a bond between two like atoms of a non-metal or metalloid to those atoms.", "Electrons between the atoms, as in an electride, count as an atom's unless the density has a maximum there.", "The values leave out spin–orbit coupling."], "structure": {"cell": {"a": 6.459, "b": 3.848, "c": 7.35, "beta": 90.33}, "sites": [["Hf", "1a", 0, 0, 0], ["Hf", "1b", 0.4532, 0.5, 0.5142], ["Zr", "1a", 0.5203, 0, 0.1448], ["Ni", "1a", 0.6059, 0, 0.7702], ["Ni", "1b", 0.3431, 0.5, 0.884], ["Rh", "1a", 0.1423, 0, 0.3881], ["Rh", "1b", 0.8153, 0.5, 0.257], ["As", "1a", 0.2345, 0, 0.712], ["As", "1a", 0.7622, 0, 0.4744], ["As", "1b", 0.218, 0.5, 0.1922], ["As", "1b", 0.7243, 0.5, 0.9167]], "relaxed_in": "r²SCAN", "starting_structure": "a calculated one from the Open Quantum Materials Database"}, "values": {"mean_charges_e": {"Hf": 1.72, "Zr": 1.64, "Ni": -0.22, "Rh": -0.67, "As": -0.82}, "charges_of_unlike_sites_e": {"Hf1": 1.69, "Hf2": 1.75, "Rh1": -0.58, "Rh2": -0.75, "As1": -0.75, "As2": -0.67, "As3": -0.99, "As4": -0.89}, "mean_basin_volumes_Å3": {"Hf": 13.6, "Zr": 13.3, "Ni": 12.9, "Rh": 18.3, "As": 20.0}}, "ground_state": {"method": "r²SCAN", "program": "our DFT code", "energy_above_hull_meV_per_atom": 73, "magnetic_order": "none"}, "run_times": {"this_property": ["Our DFT code, r²SCAN single point with Bader charges (11 atoms, 480 k-points): 37 s on 16 vCPUs (AMD EPYC)."]}}